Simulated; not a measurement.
{"material": "amorphous Ni₅₀B₄₀Mo₁₀", "nominal_atomic_percent": {"B": 40.0, "Mo": 10.0, "Ni": 50.0}, "how_its_cells_were_made": "The learned potential PET-MAD-S 1.6 cooled 6 melts of about 100 atoms (starting temperature 2700 to 3000 K) at 74 to 84 K/ps, with its pressure corrected to DFT's, to 45% of their starting temperature, and then to 300 K in a few ps. VASP, in r²SCAN at one k-point, without spin, then relaxed each glass's atoms and volume at 0 K. So fast a quench leaves more disorder than a real glass has, and the composition may really crystallise or unmix.", "cell": "Number 1 of 6. One cell's values scatter about the glass's.", "atoms_in_the_cell": {"B": 40, "Mo": 10, "Ni": 50}, "structure": {"method": "A learned potential's quench, relaxed in r²SCAN by VASP.", "cubic_cell_side_angstrom": 9.732, "positions_angstrom": {"B": [[6.4, 6.64, 4.72], [8.63, 2.73, 2.36], [0.9, 1.41, 7.53], [1.63, 2.14, 0.98], [2.65, 2.61, 4.99], [4.01, 9.23, 1.21], [8.16, 4.15, 9.34], [9.3, 1.69, 3.77], [5.67, 2.68, 5.56], [8.65, 9.27, 1.13], [1.98, 4.6, 7.35], [8.9, 3.62, 6.3], [1.3, 4.74, 9.12], [2.33, 9.33, 5.61], [4.07, 9.22, 3.0], [8.9, 6.79, 7.86], [5.94, 8.76, 7.83], [8.53, 0.15, 4.44], [2.91, 6.18, 0.77], [5.24, 2.82, 0.92], [5.87, 6.76, 1.57], [2.71, 6.61, 4.25], [5.88, 2.07, 3.92], [5.48, 2.05, 9.06], [0.74, 8.92, 1.12], [7.68, 1.13, 7.34], [5.67, 9.1, 6.0], [5.86, 1.07, 0.84], [0.13, 7.27, 6.43], [4.04, 3.47, 2.13], [3.03, 7.22, 7.92], [7.27, 7.7, 8.44], [0.18, 4.43, 5.19], [9.28, 0.34, 7.96], [5.5, 5.22, 7.54], [2.87, 0.39, 8.52], [7.11, 5.18, 3.87], [9.19, 6.66, 2.01], [3.99, 5.48, 4.68], [0.67, 5.17, 1.99]], "Mo": [[4.26, 0.69, 4.83], [7.39, 0.91, 2.65], [7.0, 3.27, 7.26], [7.8, 3.24, 4.44], [5.08, 7.07, 9.23], [0.39, 6.35, 4.13], [4.02, 3.38, 6.9], [8.1, 8.72, 6.64], [8.22, 5.78, 5.82], [7.33, 0.15, 9.27]], "Ni": [[6.06, 7.1, 6.67], [3.29, 5.21, 8.77], [6.8, 8.62, 4.34], [7.47, 6.88, 2.98], [5.83, 8.8, 1.78], [0.34, 8.8, 5.1], [2.55, 2.4, 2.77], [5.49, 1.11, 7.28], [4.72, 9.69, 9.21], [4.54, 5.14, 1.18], [0.16, 1.17, 1.92], [1.11, 0.66, 9.47], [2.34, 8.49, 3.82], [1.28, 9.08, 7.41], [2.11, 7.35, 5.98], [2.63, 8.31, 9.6], [2.68, 5.24, 2.87], [1.41, 1.15, 4.47], [9.45, 8.36, 9.16], [6.1, 3.62, 2.55], [4.51, 7.66, 4.72], [0.03, 3.42, 0.77], [5.31, 5.8, 3.27], [7.57, 7.43, 0.68], [8.33, 4.75, 2.24], [5.57, 4.09, 9.15], [7.33, 2.69, 0.6], [3.5, 1.79, 0.33], [7.28, 5.69, 8.42], [3.86, 7.39, 2.08], [5.77, 4.84, 5.52], [2.25, 4.74, 5.26], [4.26, 3.45, 4.2], [3.88, 8.8, 7.09], [2.34, 4.03, 0.95], [6.87, 1.0, 5.37], [0.58, 3.63, 3.39], [1.4, 7.13, 1.7], [1.23, 6.52, 8.13], [3.91, 5.98, 6.65], [9.03, 2.25, 8.47], [1.86, 2.87, 8.61], [4.72, 1.39, 2.41], [9.34, 8.61, 2.84], [1.13, 3.03, 6.33], [2.72, 1.25, 6.76], [9.4, 5.81, 0.21], [9.15, 1.42, 5.98], [9.47, 4.61, 7.88], [2.32, 0.14, 1.91]]}}, "density": {"method": "The volume that VASP's r²SCAN gave after the learned potential's quench.", "known_error": "Against 31 measured amorphous metals it was 3% high on average, and its root-mean-square error in a change was 9%.", "g_per_cm3": 7.79}, "resistivity": {"method": "Calculated by the Kubo–Greenwood formula, in r²SCAN without spin, by our plane-wave PAW DFT code, at 500 eV on a shifted 3×3×3 mesh. The formula's delta function is broadened to a half-width of 0.1 eV at 1/e of its height. The conductivity is averaged over the axes. The structure is VASP's relaxed one, with no thermal motion, so the temperature enters only by the Fermi function. Spin–orbit coupling, localisation beyond the cell, and a real sample's impurities, voids and surfaces are left out.", "known_error": "It narrowly missed our bar on 93 measured amorphous metals with under 40% of Mn, Fe and Co. It was about 10% low on average, and the root-mean-square error of the logarithm was 26% (32% among films), against 53% for one constant. By a split made afterwards, the 71 that are based on transition metals give 21% against 28%, with 83% of clearly different pairs in the right order, where our bar is 85%. All ten that measure over 300 µΩ cm came out at 0.4 to 0.7 of that. Only one of the 93 held nitrogen, and none was a boride or phosphide of an early transition metal.", "at_300_k_microohm_cm": 171.0, "at_other_broadenings_microohm_cm": {"0.05 eV": 188.0, "0.2 eV": 166.0, "0.4 eV": 166.0}, "notes_on_the_results": {"cautions": ["Among the checked alloys that were calculated at 100 to 200 µΩ cm, one constant did as well as this method (22%), so a small difference from another such alloy may not be real."]}}, "density_of_states": {"method": "Our sums over the same levels, in r²SCAN without spin, by our plane-wave PAW DFT code, each broadened by exp(−x²/s²) with s = 0.15 eV, and counting both spins.", "known_error": "It wasn't checked against measurements. A measured Sommerfeld coefficient is larger than the bare one, by the electrons' coupling to vibrations and spins.", "at_the_fermi_level_per_ev_and_atom": 0.47}, "run_times": ["r²SCAN ground state and Kubo–Greenwood sums in our DFT code (100 atoms): 116 s on 16 vCPUs (AMD EPYC)."]}